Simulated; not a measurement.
{"formula": "Mn4Al11", "space_group": "P-1", "property": "a calculation that gave no result", "of": {"calculation": "a search for hops in a learned potential", "settings": {"ion": "Al", "by": "interstitial"}}, "method": {"name": "a search for hops in a learned potential, for the crystal as relaxed in r²SCAN", "program": "UPET 0.3.1, and the DFT code"}, "notes": ["The remaining notes are on the crystal's structure and ground state.", "r²SCAN can give a metal moments that are too large, or that the real one lacks, and can choose the wrong order."], "structure": {"cell": {"a": 5.006, "b": 5.099, "c": 8.804, "alpha": 74.72, "beta": 87.98, "gamma": 79.9}, "sites": [["Mn", "2i", 0.3235, 0.8635, 0.5969], ["Mn", "2i", 0.3373, 0.6107, 0.1287], ["Al", "1a", 0, 0, 0], ["Al", "2i", 0.0659, 0.8441, 0.318], ["Al", "2i", 0.154, 0.5411, 0.8735], ["Al", "2i", 0.1602, 0.3003, 0.3778], ["Al", "2i", 0.4142, 0.3419, 0.6313], ["Al", "2i", 0.4763, 0.1054, 0.1274]], "relaxed_in": "r²SCAN", "starting_structure": "a measured one from the Crystallography Open Database"}, "ground_state": {"method": "r²SCAN", "program": "dft", "energy_above_hull_meV_per_atom": 9, "magnetic_order": "ferrimagnetic"}, "notes_on_the_results": {"notes": ["No barrier is given for interstitial Al, since the search in the learned potential failed to reach the saddle of a hop that may decide the barrier. So DFT had no sound path to calculate. The search ran in the learned potential PET-OMat, in a supercell of 60 atoms that repeats every 10.2 Å, with the crystal's lattice held. The interstitial and its saddles were then relaxed again in a cell of 300 atoms (17.0 Å), whose energies are given. The interstitial can rest in several forms. Form A is a pair of Al atoms 2.42 Å apart that share one Al1 site. Form B, which is 0.27 eV higher, is a pair of Al atoms 2.50 Å apart that share one Al2 site. Form C, which is 0.32 eV higher, is a pair of Al atoms 2.42 Å apart that share one Al1 site. Energies are counted from the interstitial's lowest form. The interstitial's lowest hops are one from form A to form C, in which the interstitial only turns in place, 2 atoms moving by 1.68 and 1.68 Å, with its saddle at 0.34 eV; one from form A to form C, in which 4 atoms move together, by 2.22, 1.95, 1.21 and 1.20 Å, at 0.73 eV; one from form C to form C, in which 4 atoms move together, by 2.41, 1.97, 1.22 and 1.20 Å, at 0.73 eV; one from form A to form C, in which 4 atoms move together, by 2.29, 1.97, 1.21 and 1.20 Å, at 0.73 eV; one from form B to form B, in which 4 atoms move, but not in step, by 2.80, 2.69, 1.08 and 1.08 Å, at 1.47 eV. Of 40 candidate hops, 9 were followed to a saddle, and 2 of those proved to be several hops in a row. As the potential relaxes them, without DFT, the hops that it followed to a saddle cross the crystal along b at 0.73 eV, which is at best an upper limit. That figure doesn't count as a value. Halfway along, and roughly relaxed by the potential in the smaller cell, 2 hops whose saddles weren't reached lie at 0.11 eV (though its saddle is probably over 0.24) and 0.15 eV (though its saddle is probably over 0.24). The search broke down there, so that is no result. Every barrier, place, length and energy here, but the perfect crystal's, comes from structures that the learned potential relaxed and DFT didn't. Fixed settings of the search for hops, unless a run says otherwise: BFGS relaxes the defect's forms to 0.015 eV/Å or for 150 steps, whichever comes first. Each hop is first relaxed halfway along, in up to 5 of the roomiest ways past the atoms in between. Only hops that may bear on a barrier, and a few more, get a band, by one of those ways. Another way gets one only if its middle lies below that band's top, so a lower way can be missed. A band starts with 5 to 9 images between its ends, and has springs of 1 eV/Å² and the improved tangent. FIRE moves it to 0.3 eV/Å or for 25 steps, and then, with its top image climbing and looser limits for the others, to 0.04 eV/Å or for 80 steps. A band that passes a resting place is split there. A top image that hasn't settled is then moved on its own, by BFGS. A hop is given up if its ends relax to other places, if over 0.12 eV/Å is left on its top image, or if an atom jumps over 2.2 Å between images. In a larger cell BFGS relaxes each form and saddle to 0.01 eV/Å or for 110 steps, with a saddle kept from moving along its band. Any band still running 120 minutes into the search is stopped, and so is any relaxation at 180 minutes. Within one search, any second potential only recalculates the energies, with no atom moved, and its figures aren't given here."]}, "run_times": {"this_calculation": ["The learned potential PET-OMat, relaxations and nudged elastic bands for an interstitial's hops, then single points of the smaller cell in MACE-MPA-0 (61 atoms, at least 9 paths, minima and saddles relaxed again with 301 atoms): 23 min on 16 vCPUs (Intel Xeon)."]}}